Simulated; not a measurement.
{"formula": "CaLa2B10O19", "space_group": "C2", "property": "Seebeck coefficient against doping and temperature", "of": {"carriers": "holes"}, "method": {"name": "Boltzmann equation at a constant relaxation time, on r²SCAN's bands with spin–orbit coupling", "program": "The DFT code and BoltzTraP2 26.3.1", "known_error": "In our only tests with gaps over 1 eV in r²SCAN, on three oxides and TiCoSb, whose gaps reach 2.2 eV, it fell short of all 14 measured coefficients, typically by a third. Our checks add no k-points between the lines that a note describes, so a value can occasionally be off by several times what they show, above all where many bands cross near an edge, as in a supercell."}, "notes": ["Each mass is that of one parabolic band with as many holes and the same conductivity or Seebeck coefficient.", "The values without an axis are for grains of all orientations side by side. In so low a symmetry the axes are the conductivity's principal ones, which are found anew at each doping and temperature.", "While one sign of carrier conducts, the coefficient depends on how the relaxation time changes with energy, and not on its length. The second set of values has scattering in proportion to the density of states, which in doped crystals missed measurements by more, nearly always falling short, and sometimes had the wrong sign.", "Doping only moves the Fermi level in the static crystal's bands, which is crude at 10²¹ per cm³. Phonon drag and polarons are left out, and whether the crystal can be so doped or so heated isn't calculated.", "The remaining notes are on the crystal's structure and ground state.", "The gap in r²SCAN is typically 20 to 30% too narrow, by our tests."], "caution": "Some of these results are doubtful; see the notes after them.", "values": {"net_doping_per_cm3": [1e+18, 1e+19, 1e+20, 1e+21], "seebeck_coefficient_microvolt_per_K": {"300 K": [799, 601, 403, 211], "600 K": [876, 678, 480, 284], "900 K": [910, 712, 513, 315]}, "seebeck_coefficient_with_scattering_by_density_of_states_microvolt_per_K": {"300 K": [767, 569, 373, 196], "600 K": [870, 672, 474, 280], "900 K": [913, 714, 516, 319]}, "seebeck_coefficient_by_axis_microvolt_per_K": {"best conducting": {"300 K": [806, 608, 410, 218], "600 K": [887, 688, 490, 294], "900 K": [927, 728, 530, 332]}, "second": {"300 K": [810, 612, 414, 225], "600 K": [875, 676, 478, 280], "900 K": [894, 696, 497, 297]}, "third": {"300 K": [773, 574, 376, 180], "600 K": [856, 658, 460, 264], "900 K": [894, 696, 497, 300]}}, "conductivity_over_relaxation_time_1e18_per_ohm_m_s": {"300 K": [0.00073, 0.0073, 0.072, 0.64], "600 K": [0.00058, 0.0058, 0.058, 0.56], "900 K": [0.00056, 0.0056, 0.056, 0.55]}, "conductivity_over_relaxation_time_by_axis_1e18_per_ohm_m_s": {"best conducting": {"300 K": [0.00094, 0.0094, 0.093, 0.85], "600 K": [0.00079, 0.0079, 0.079, 0.78], "900 K": [0.00082, 0.0082, 0.082, 0.82]}, "second": {"300 K": [0.00069, 0.0069, 0.069, 0.62], "600 K": [0.00059, 0.0059, 0.059, 0.58], "900 K": [0.00054, 0.0054, 0.054, 0.53]}, "third": {"300 K": [0.00054, 0.0054, 0.053, 0.45], "600 K": [0.00035, 0.0035, 0.035, 0.33], "900 K": [0.00031, 0.0031, 0.031, 0.3]}}, "fermi_level_below_the_valence_band_top_eV": {"300 K": [-0.19, -0.13, -0.07, -0.01], "600 K": [-0.42, -0.31, -0.19, -0.06], "900 K": [-0.67, -0.49, -0.31, -0.13]}, "conductivity_mass_in_electron_masses": {"300 K": [39, 39, 39, 44], "600 K": [49, 49, 49, 50], "900 K": [51, 51, 51, 51]}, "seebeck_mass_in_electron_masses": {"300 K": [11, 11, 11, 11], "600 K": [9.7, 9.7, 9.7, 9.6], "900 K": [8.4, 8.4, 8.4, 8.2]}, "highest_power_factor_over_relaxation_time_1e10_W_per_m_K2_s": {"300 K": 2.9, "600 K": 4.5, "900 K": 5.5}, "doping_at_that_power_factor_per_cm3": {"300 K": 1e+21, "600 K": 1e+21, "900 K": 1e+21}, "seebeck_coefficient_at_that_power_factor_microvolt_per_K": {"300 K": 211, "600 K": 284, "900 K": 315}, "gap_of_these_bands_eV": 5.31}, "structure": {"cell": {"a": 11.046, "b": 6.572, "c": 9.118, "beta": 91.44}, "sites": [["Ca", "2a", 0, -0.0035, 0], ["La", "4c", 0.1625, 0.184, 0.6417], ["B", "4c", 0.0384, 0.5083, 0.3383], ["B", "4c", 0.0663, 0.877, 0.3735], ["B", "4c", 0.1151, 0.7452, 0.7706], ["B", "4c", 0.1726, 0.1973, 0.2916], ["B", "4c", 0.2325, 0.2059, 0.0285], ["O", "2b", 0, 0.9503, 0.5], ["O", "4c", 0.0164, 0.8937, 0.7539], ["O", "4c", 0.0708, 0.3088, 0.366], ["O", "4c", 0.0728, 0.5389, 0.7231], ["O", "4c", 0.1104, 0.6629, 0.3872], ["O", "4c", 0.1451, 0.1838, 0.1354], ["O", "4c", 0.1488, 0.7398, 0.9273], ["O", "4c", 0.1772, 0.997, 0.363], ["O", "4c", 0.1943, 0.1853, 0.8886], ["O", "4c", 0.2164, 0.8092, 0.6809]], "relaxed_in": "r²SCAN", "starting_structure": "a measured one from the Crystallography Open Database"}, "ground_state": {"method": "r²SCAN", "program": "dft", "energy_above_hull_meV_per_atom": 0, "magnetic_order": "none"}, "notes_on_the_results": {"notes": ["The holes are so heavy that they may hop rather than move in bands, which the calculation assumes.", "The bands have a gap of 5.31 eV, against a gap of 5.37 eV without spin–orbit coupling. r²SCAN puts empty f bands too low and filled ones too high, so these results would be unreliable if the narrow f bands of La lay near a band edge, which this calculation doesn't tell.", "Within 0.3 eV of their top, the valence bands have maxima at Γ (one valley), at a point near k = (0.22, 0, −0.31) (one valley, in one spin–orbit branch, 0.06 eV lower), at the zone-boundary point k = (0, 0, 0.5) (one valley, in one spin–orbit branch, 0.06 eV lower), at the zone-boundary point k = (1, 0, 0) (one valley, 0.15 eV lower) and further off at other points. Here k is in the reciprocal axes of the conventional cell. Valleys with a barrier of under 15 meV between them count as one. Where the coupling parts the spins, a valley that is named for a point may lie beside it. Where two bands cross, the interpolation can make the crossing look like a valley.", "The sums count the calculated bands' states within 1.2 eV of the band edges, with BoltzTraP2's limit on the Fermi function's argument (fd._FD_XMAX) set to 60. For the second set, our script finds the mean squared velocity at each energy in bins of 0.005 meV, on up to eight randomly shifted k-meshes.", "BoltzTraP2 interpolated the bands from 271 k-points that symmetry leaves distinct, and misses further points near the edges by about 1 meV. The crystal's lattice planes lie up to 9.1 Å apart, so each k-point near a band edge was put on a line of 16 across the zone, at right angles to those planes. As a check, the sums were repeated with lines of half as many, and with a Fourier series that is smoother from one line to the next, each time with other random shifts. That changes the given tables of Seebeck coefficients and conductivities by 4% or less, with a coefficient's size taken as at least 86 μV/K and at most 500.", "The highest power factor is sought among the dopings of 10¹⁷ to 10²¹ per cm³ that give the coefficient the carriers' own sign, and leave the Fermi level within 0.5 eV of the gap. At 300, 600 and 900 K it is still rising at one of those limits."]}, "run_times": {"this_property": ["r²SCAN+SOC single point with band energies, 4 runs (32 atoms, 36 k-points): from 60 s (bands at 40 k-points) to 4.5 min (bands at 119 k-points) on 16 vCPUs, summing to 8.3 min.", "BoltzTraP2, band interpolation and Boltzmann transport, 3 runs (32 atoms, 56 bands): from 80 s to 1.7 min (both of those: 271 irreducible k-points) on 4 vCPUs (AMD EPYC), summing to 4.5 min.", "BoltzTraP2, band interpolation and search for valleys (32 atoms, 56 bands, 39 irreducible k-points): 3 s on 4 vCPUs (AMD EPYC).", "Together these used 2.5 vCPU-hours."]}}